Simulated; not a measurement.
{"series": "Ru in place of Co at the interfaces of CoSi2 (fluorite)", "what_changes": "the other material or the faces that meet", "about": "These values are gathered from the members' own records, and the series may have further members that aren't given here. A pair of members is compared in the methods that have both. The methods disagree on it if two put it in opposite orders, each by more than any stated margin, and it's otherwise too close to tell if one is within that margin. Signs are counted likewise. A percentage is null where the mean size is within the margin. Agreement between methods doesn't show that they're right.", "quantities": [{"quantity": "segregation energy, in eV: the guest's lowest form at the interface less its lowest in the bulk, so negative where it's bound", "methods_and_checks": [{"for": ["coincidence interface of Si-terminated CoSi2(111) with two sheets of graphene"], "about": "r²SCAN+rVV10 relaxations, from a learned potential's search, with the other methods as single points on those structures, scaled to their own lattices. They're at 0 K, with one guest in a small periodic cell. A guest is kept to its named sort of site, in the bulk too, though it may prefer another. In our tests on 6 cases at interfaces, twice the area moved the lowest segregation energy by 0.04 eV on average (8% of the mean size, and at most 0.11 eV), and the change in the work of separation by 0.07 eV on average (8% of the mean size, and at most 0.18 eV). Harder searches on other potentials found a form over 0.05 eV lower, in the bulk or at the interface, in none of 20 random cases, and on the faces in 4 of 20. None of those tests had a compound wire or SiO2. Too few measurements could be compared to pass or fail our segregation energies at interfaces. Against the only one, a loosely measured enthalpy at Al's interface with Al₂O₃, r²SCAN bound the guest too weakly, by 57% of the measured size."}, {"for": ["coincidence interface of Si-terminated CoSi2(111) with Si-terminated 3C-SiC(111)", "coincidence interface of Si-terminated CoSi2(111) with β-Si3N4(0001)", "coincidence interface of Si-terminated CoSi2(111) with N-terminated WC-type TaN(0001)", "coincidence interface of Si-terminated CoSi2(111) with Ru(0001)", "coincidence interface of Si-terminated CoSi2(111) with Ta-terminated WC-type TaN(0001)"], "about": "r²SCAN relaxations, from a learned potential's search, with the other methods as single points on those structures, scaled to their own lattices. They're at 0 K, with one guest in a small periodic cell. A guest is kept to its named sort of site, in the bulk too, though it may prefer another. In our tests on 6 cases at interfaces, twice the area moved the lowest segregation energy by 0.04 eV on average (8% of the mean size, and at most 0.11 eV), and the change in the work of separation by 0.07 eV on average (8% of the mean size, and at most 0.18 eV). Harder searches on other potentials found a form over 0.05 eV lower, in the bulk or at the interface, in none of 20 random cases, and on the faces in 4 of 20. None of those tests had a compound wire or SiO2. Too few measurements could be compared to pass or fail our segregation energies at interfaces. Against the only one, a loosely measured enthalpy at Al's interface with Al₂O₃, r²SCAN bound the guest too weakly, by 57% of the measured size."}], "members": [{"member": "coincidence interface of Si-terminated CoSi2(111) with two sheets of graphene", "r²SCAN+rVV10": -0.5, "rev-vdW-DF2": -0.41, "RPBE+D4": -0.58}, {"member": "coincidence interface of Si-terminated CoSi2(111) with Si-terminated 3C-SiC(111)", "r²SCAN": -0.78, "PBEsol": -0.73, "RPBE": -0.69}, {"member": "coincidence interface of Si-terminated CoSi2(111) with β-Si3N4(0001)", "note": "This cell is only 7.5 Å wide, so its energies depend on the coverage. ", "r²SCAN": -1.11, "PBEsol": -0.94, "RPBE": -0.92}, {"member": "coincidence interface of Si-terminated CoSi2(111) with N-terminated WC-type TaN(0001)", "r²SCAN": -1.15, "PBEsol": -1.08, "RPBE": -1.02}, {"member": "coincidence interface of Si-terminated CoSi2(111) with Ru(0001)", "r²SCAN": -1.37, "PBEsol": -1.36, "RPBE": -1.21}, {"member": "coincidence interface of Si-terminated CoSi2(111) with Ta-terminated WC-type TaN(0001)", "r²SCAN": -1.07, "PBEsol": -1.02, "RPBE": -0.95}], "agreement": {"margin": 0.05, "all methods": {"on_each_member's_sign": {"agree": 6, "disagree": 0}, "on_each_pair's_order": {"agree": 8, "disagree": 0, "too_close_to_tell": 2}}, "PBEsol against r²SCAN": {"on_each_member's_sign": {"agree": 5, "disagree": 0}, "on_each_pair's_order": {"agree": 8, "disagree": 0, "too_close_to_tell": 2}, "mean_difference": 0.07, "mean_absolute_difference_as_percent_of_the_mean_size": 6.4, "mean_absolute_difference_in_changes_between_members_as_percent_of_their_mean_size": 27.0}, "RPBE against r²SCAN": {"on_each_member's_sign": {"agree": 5, "disagree": 0}, "on_each_pair's_order": {"agree": 8, "disagree": 0, "too_close_to_tell": 2}, "mean_difference": 0.138, "mean_absolute_difference_as_percent_of_the_mean_size": 12.6, "mean_absolute_difference_in_changes_between_members_as_percent_of_their_mean_size": 19.0}}}, {"quantity": "change in the ideal work of separation, in eV for each guest, when the interface is parted into two free faces, with the guest on the face of the wire", "methods_and_checks": [{"for": ["coincidence interface of Si-terminated CoSi2(111) with two sheets of graphene"], "about": "r²SCAN+rVV10 relaxations, from a learned potential's search, with the other methods as single points on those structures, scaled to their own lattices. They're at 0 K, with one guest in a small periodic cell. A guest is kept to its named sort of site, in the bulk too, though it may prefer another. In our tests on 6 cases at interfaces, twice the area moved the lowest segregation energy by 0.04 eV on average (8% of the mean size, and at most 0.11 eV), and the change in the work of separation by 0.07 eV on average (8% of the mean size, and at most 0.18 eV). Harder searches on other potentials found a form over 0.05 eV lower, in the bulk or at the interface, in none of 20 random cases, and on the faces in 4 of 20. None of those tests had a compound wire or SiO2. This sort missed its lab check, of the sign of a guest's effect on adhesion. With the guest in the lowest form that counted on either face, r²SCAN (in some cases r²SCAN+rVV10) had the right sign in 12 of 13 cases where it lowers a measured adhesion, and in 6 of 11 where it raises one (3 of 11 before we found values on oxides' faces unsound, and stopped counting them). With the guest kept on the wire's face those were 9 of 13 and 9 of 11. Most of the measurements are loose, and a bare face can be far more reactive than a real one."}, {"for": ["coincidence interface of Si-terminated CoSi2(111) with Si-terminated 3C-SiC(111)", "coincidence interface of Si-terminated CoSi2(111) with β-Si3N4(0001)", "coincidence interface of Si-terminated CoSi2(111) with N-terminated WC-type TaN(0001)", "coincidence interface of Si-terminated CoSi2(111) with Ru(0001)", "coincidence interface of Si-terminated CoSi2(111) with Ta-terminated WC-type TaN(0001)"], "about": "r²SCAN relaxations, from a learned potential's search, with the other methods as single points on those structures, scaled to their own lattices. They're at 0 K, with one guest in a small periodic cell. A guest is kept to its named sort of site, in the bulk too, though it may prefer another. In our tests on 6 cases at interfaces, twice the area moved the lowest segregation energy by 0.04 eV on average (8% of the mean size, and at most 0.11 eV), and the change in the work of separation by 0.07 eV on average (8% of the mean size, and at most 0.18 eV). Harder searches on other potentials found a form over 0.05 eV lower, in the bulk or at the interface, in none of 20 random cases, and on the faces in 4 of 20. None of those tests had a compound wire or SiO2. This sort missed its lab check, of the sign of a guest's effect on adhesion. With the guest in the lowest form that counted on either face, r²SCAN (in some cases r²SCAN+rVV10) had the right sign in 12 of 13 cases where it lowers a measured adhesion, and in 6 of 11 where it raises one (3 of 11 before we found values on oxides' faces unsound, and stopped counting them). With the guest kept on the wire's face those were 9 of 13 and 9 of 11. Most of the measurements are loose, and a bare face can be far more reactive than a real one."}], "members": [{"member": "coincidence interface of Si-terminated CoSi2(111) with two sheets of graphene", "r²SCAN+rVV10": 0.0, "rev-vdW-DF2": 0.0, "RPBE+D4": 0.03}, {"member": "coincidence interface of Si-terminated CoSi2(111) with Si-terminated 3C-SiC(111)", "note": "In r²SCAN, PBEsol and RPBE, on the faces, the cell without the guest is magnetic, and the guest can change its moments. ", "r²SCAN": 0.15, "PBEsol": 0.22, "RPBE": 0.21}, {"member": "coincidence interface of Si-terminated CoSi2(111) with β-Si3N4(0001)", "note": "This cell is only 7.5 Å wide, so its energies depend on the coverage. So its faces are metastable, and the value of a guest that disturbs them is unsure by up to about 0.8 eV. ", "r²SCAN": 0.59, "PBEsol": 0.47, "RPBE": 0.5}, {"member": "coincidence interface of Si-terminated CoSi2(111) with N-terminated WC-type TaN(0001)", "note": "The clean CoSi2 parts more easily within itself, so this isn't where the joint would break, and its own atoms may also gain by staying on the other face. So its faces are metastable, and the value of a guest that disturbs them is unsure by up to about 1.6 eV.", "r²SCAN": 0.61, "PBEsol": 0.61, "RPBE": 0.6}, {"member": "coincidence interface of Si-terminated CoSi2(111) with Ru(0001)", "note": "The clean CoSi2 parts more easily within itself, so this isn't where the joint would break, and its own atoms may also gain by staying on the other face.", "r²SCAN": 0.85, "PBEsol": 0.91, "RPBE": 0.82}, {"member": "coincidence interface of Si-terminated CoSi2(111) with Ta-terminated WC-type TaN(0001)", "note": "The clean CoSi2 parts more easily within itself, so this isn't where the joint would break, and its own atoms may also gain by staying on the other face.", "r²SCAN": 0.53, "PBEsol": 0.56, "RPBE": 0.54}], "agreement": {"margin": 0.05, "all methods": {"on_each_member's_sign": {"agree": 5, "disagree": 0, "too_close_to_tell": 1}, "on_each_pair's_order": {"agree": 7, "disagree": 1, "too_close_to_tell": 2}}, "PBEsol against r²SCAN": {"on_each_member's_sign": {"agree": 5, "disagree": 0}, "on_each_pair's_order": {"agree": 7, "disagree": 1, "too_close_to_tell": 2}, "mean_difference": 0.008, "mean_absolute_difference_as_percent_of_the_mean_size": 10.3, "mean_absolute_difference_in_changes_between_members_as_percent_of_their_mean_size": 29.7}, "RPBE against r²SCAN": {"on_each_member's_sign": {"agree": 5, "disagree": 0}, "on_each_pair's_order": {"agree": 8, "disagree": 0, "too_close_to_tell": 2}, "mean_difference": -0.012, "mean_absolute_difference_as_percent_of_the_mean_size": 7.3, "mean_absolute_difference_in_changes_between_members_as_percent_of_their_mean_size": 23.0}}}, {"quantity": "change in the ideal work of separation, in eV for each guest, when the interface is parted into two free faces, with the guest on the face of the other material", "methods_and_checks": ["r²SCAN relaxations, from a learned potential's search, with the other methods as single points on those structures, scaled to their own lattices. They're at 0 K, with one guest in a small periodic cell. A guest is kept to its named sort of site, in the bulk too, though it may prefer another. In our tests on 6 cases at interfaces, twice the area moved the lowest segregation energy by 0.04 eV on average (8% of the mean size, and at most 0.11 eV), and the change in the work of separation by 0.07 eV on average (8% of the mean size, and at most 0.18 eV). Harder searches on other potentials found a form over 0.05 eV lower, in the bulk or at the interface, in none of 20 random cases, and on the faces in 4 of 20. None of those tests had a compound wire or SiO2. This sort missed its lab check, of the sign of a guest's effect on adhesion. With the guest in the lowest form that counted on either face, r²SCAN (in some cases r²SCAN+rVV10) had the right sign in 12 of 13 cases where it lowers a measured adhesion, and in 6 of 11 where it raises one (3 of 11 before we found values on oxides' faces unsound, and stopped counting them). With the guest kept on the wire's face those were 9 of 13 and 9 of 11. Most of the measurements are loose, and a bare face can be far more reactive than a real one."], "members": [{"member": "coincidence interface of Si-terminated CoSi2(111) with Si-terminated 3C-SiC(111)", "note": "In r²SCAN, PBEsol and RPBE, on the faces, the cell without the guest is magnetic, and the guest can change its moments. ", "r²SCAN": 1.74, "PBEsol": 1.78, "RPBE": 1.49}, {"member": "coincidence interface of Si-terminated CoSi2(111) with N-terminated WC-type TaN(0001)", "note": "The clean CoSi2 parts more easily within itself, so this isn't where the joint would break, and its own atoms may also gain by staying on the other face. So its faces are metastable, and the value of a guest that disturbs them is unsure by up to about 1.6 eV.", "r²SCAN": 2.77, "PBEsol": 2.96, "RPBE": 2.9}, {"member": "coincidence interface of Si-terminated CoSi2(111) with Ru(0001)", "note": "The clean CoSi2 parts more easily within itself, so this isn't where the joint would break, and its own atoms may also gain by staying on the other face.", "r²SCAN": 3.44, "PBEsol": 3.55, "RPBE": 3.19}, {"member": "coincidence interface of Si-terminated CoSi2(111) with Ta-terminated WC-type TaN(0001)", "note": "The clean CoSi2 parts more easily within itself, so this isn't where the joint would break, and its own atoms may also gain by staying on the other face.", "r²SCAN": 1.56, "PBEsol": 1.9, "RPBE": 1.4}], "agreement": {"margin": 0.05, "all methods": {"on_each_member's_sign": {"agree": 4, "disagree": 0}, "on_each_pair's_order": {"agree": 5, "disagree": 1}}, "PBEsol against r²SCAN": {"on_each_member's_sign": {"agree": 4, "disagree": 0}, "on_each_pair's_order": {"agree": 5, "disagree": 1}, "mean_difference": 0.17, "mean_absolute_difference_as_percent_of_the_mean_size": 7.2, "mean_absolute_difference_in_changes_between_members_as_percent_of_their_mean_size": 14.7}, "RPBE against r²SCAN": {"on_each_member's_sign": {"agree": 4, "disagree": 0}, "on_each_pair's_order": {"agree": 6, "disagree": 0}, "mean_difference": -0.133, "mean_absolute_difference_as_percent_of_the_mean_size": 8.3, "mean_absolute_difference_in_changes_between_members_as_percent_of_their_mean_size": 18.4}}}]}